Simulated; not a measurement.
{"fragment": "MoCl5", "formula": "MoCl5", "covered_by": "CO*, 8 in the cell, or 7.2 a nm²", "face": "Mo(321)", "about": "Part of a network of reactions for the thermal atomic layer deposition of Mo on itself. The slab was cut from the crystal at rev-vdW-DF2's lattice (a = 3.149 Å), and is 8.2 Å thick, with its lowest 45% of atoms held. It has narrow (110) terraces, between close-packed steps. In rev-vdW-DF2's tests of this slab with Cl, CO and an adatom, a finer k-mesh than the energies' moved an energy of adsorption by up to 0.02 eV (0.9%), a wider cell (where the site was the same) by 0.010 eV (0.5%), and more held layers by 0.007 eV (0.4%), where the percentages are of those energies' mean size.", "method": "Plane-wave PAW DFT in our DFT code. rev-vdW-DF2 made the structures and vibrations, from starts that learned potentials proposed, and r²SCAN+rVV10, optB88-vdW and RPBE are single points on those structures. optB88-vdW is close kin to rev-vdW-DF2, so their agreement shows little. RPBE has no dispersion, so it binds large fragments too weakly, to the slab and to each other. A star marks what is adsorbed. Energies are electronic, with no zero-point energy unless they say so. PET-MAD ran with D3 dispersion. The slab is Mo66, with its lowest 30 atoms held, in a cell of 1.11 nm² by 25 Å, with a dipole correction. Its k-mesh is 2×2 shifted for structures and 3×3 for energies, which are extrapolated from a Gaussian smearing of 0.2 eV. Each energy had a search for lower electronic states. rev-vdW-DF2's also tested for a magnet, and the other methods have spin only where it found one. In a bond or a structure the slab's atoms are marked (s) and the layer's (l), and z is from the slab's highest atom under the layer alone. Atoms count as bonded within 1.22 times the sum of their covalent radii plus 0.1 Å, and hollows of different stacking aren't told apart. Wavenumbers are with the slab held still, so by the reduced mass the stretch of a bond to one of its atoms is too low, by up to about half where that atom is much the lighter. The layer is held still too, so the stretch of a heavy atom's bond to one of its light atoms can be several times too low. The layer's copies are spectators, and whatever the equation names is added to them. Every structure has that same count, which stay whole on the slab but are arranged anew, and its energy is taken against the layer alone, as its own search arranged it, which needn't be the lowest way. What is added can squeeze the spectators into the rest of a small cell, which can cost more than on a wide face at this coverage. Only a metal atom that is added, bare or in a complex, may bond to spectators, and not if one of its ligands is their like. Any other bond to one counts as another species, and so as another step. Whether such a layer would form, or last at a process's temperature, isn't tested here.", "the_layer_alone_in_rev-vdW-DF2": {"copies_by_their_bonds": {"C to 4 Mo; O to 1 Mo": 4, "C to 3 Mo; O to 2 Mo": 2, "C to 2 Mo; O to 1 Mo": 1, "C to 2 Mo": 1}}, "known_errors": ["Against 9 binding energies of H, O and small molecules on Ru, Rh and Ir, derived from measurements, the mean absolute error was 0.33 eV (29% of the mean size) in rev-vdW-DF2, 0.49 (43%) in r²SCAN+rVV10, 0.33 (29%) in optB88-vdW and 0.29 (25%) in RPBE. In rev-vdW-DF2, all of them were too strong. RPBE's error is mostly that of NH₃ and two alkanes, which it binds too weakly or not at all. In rev-vdW-DF2, 7 differences between them of over 0.2 eV (0.61 on average) were 25% off, and 100% had the right sign. So rev-vdW-DF2 missed our pass mark (0.2 eV and 25%, with differences under 50% off and 85% right in sign). Trends between faces are barely tested. No measured case had a halogen, a precursor or a large ligand, or was on Mo or a compound.", "In all 26 whole reactions that were checked against tabulated enthalpies (of metal halides, carbonyls and RuO₄), all four methods put the way from the gaseous precursor to the film too far uphill, by a mean 1.6 to 1.9 eV a molecule (47% to 57% of the mean size). Their spread doesn't show this error, and how it's shared among the steps is unknown.", "That check is of clean faces. Among spectators only two values were checked, water's binding among O on Ru and CO's barrier to burning among O on Rh (with 0.44 of a layer, against the measured 0.5), and the mean absolute error was 0.18 eV (20% of the mean size) in rev-vdW-DF2, 0.33 (37%) in r²SCAN+rVV10, 0.18 (21%) in optB88-vdW and 0.27 (30%) in RPBE. These are too few for a pass.", "A lower arrangement may exist. A fragment that is no step's reactant has seldom had such a start.", "Of 161 random states and tops on covered faces, a search twice as long from another seed found one lower by over 0.1 eV for 29 (18%), by 1.12 eV at most, and only a higher one for 25. It found one for 1 of the 2 that had none.", "In 14 random cases with no spin in the narrower cells, VASP's r²SCAN+rVV10 gave the saddles' heights over their two ends within 0.008 eV of this program's on average (1.0% of their mean size), and 0.04 eV at worst."], "search": "The learned potential PET-MAD relaxed 56 starts, and then 48 changes to the lowest. The starts brought the free molecule down onto the layer or into a hole in it, or took its poses from the clean face, so a lower form may lie behind a barrier. One more had DFT's state on the clean face, held while the spectators settled. Some were set aside, as it broke up (19 starts). Another learned potential relaxed the lowest again. DFT relaxed 6 of the proposed structures.", "reaction": "MoCl5(g) → MoCl5*", "its_energy_eV": {"covered": {"rev-vdW-DF2": -4.43, "r²SCAN+rVV10": -4.55, "optB88-vdW": -4.44, "RPBE": -2.04, "range": "2.51 eV, 65% of their mean size (0.12 eV without RPBE)", "signs": "agree"}, "clean": {"rev-vdW-DF2": -7.03, "r²SCAN+rVV10": -7.63, "optB88-vdW": -6.9, "RPBE": -4.84}}, "rise_from_the_clean_face_eV": {"rev-vdW-DF2": 2.6, "r²SCAN+rVV10": 3.08, "optB88-vdW": 2.46, "RPBE": 2.8, "range": "0.62 eV, 23% of their mean size (0.62 eV without RPBE)", "signs": "agree"}, "in_rev-vdW-DF2": {"bonded": "Mo to 4 Mo; Cl to 2 Mo (×4)", "bonded_on_the_clean_face": "Mo to 4 Mo; Cl to 2 Mo (×4)", "bonds_to_the_slab_Å": {"Mo1–Mo(s)": [2.66, 2.74, 2.97, 3.28], "Cl2–Mo(s)": [2.48, 2.62], "Cl4–Mo(s)": [2.42, 2.62], "Cl5–Mo(s)": [2.41, 2.65], "Cl6–Mo(s)": [2.47, 2.5]}, "own_bonds_Å": {"Mo1–Cl2": 2.48, "Mo1–Cl3": 2.4, "Mo1–Cl4": 2.44, "Mo1–Cl5": 2.51, "Mo1–Cl6": 2.47}, "bader_charge_e": -1.5, "bader_charges_e": {"Mo1": 1.03, "Cl2": -0.54, "Cl3": -0.49, "Cl4": -0.52, "Cl5": -0.49, "Cl6": -0.48}, "work_function_eV": {"the_layer_alone": 5.71, "with_it": 6.16}, "wavenumbers_cm-1": "75 87 108 121 128 135 145 164 192 224 251 256 264 277 285 286 309 327", "to_the_nearest_spectators_Å": ["Cl6–C(l) 2.99", "Cl4–C(l) 3.02", "Cl6–C(l) 3.08"], "structure_Å": "Mo1 0.00 0.00 1.05; Cl2 0.14 2.47 1.18; Cl3 0.43 0.24 3.39; Cl4 2.44 0.11 1.11; Cl5 0.16 -2.41 1.73; Cl6 -2.28 -0.41 1.91; Mo(s) -1.58 0.83 -1.70; Mo(s) 0.38 -1.02 -1.72; Mo(s) 1.35 1.40 -0.89; Mo(s) -1.64 -1.75 -0.10; Mo(s) -0.60 3.36 -1.01; Mo(s) 3.35 -0.46 -1.06; Mo(s) 0.25 -3.75 -0.27; Mo(s) -3.55 0.14 -0.14; C(l) -4.45 1.64 1.69; C(l) 3.51 2.88 1.69; C(l) -4.95 -1.69 1.06"}, "doubts": ["Some of these results are doubtful; see the notes after them."], "notes_on_the_results": {"doubts": ["On PET-MAD 19 of 56 starts of MoCl5* broke up, so it may split where it reaches the slab, as most of those starts put it in a ready hole in the layer. Its state is only the lowest that stayed whole.", "In rev-vdW-DF2 2 of 6 starts of MoCl5* on the clean face didn't stay as they were. The lowest of those became MoCl* + 4 Cl*, 2.03 eV below the given state, which may be short-lived.", "On PET-MAD 99 of 112 starts of MoCl5* on the clean face broke up, so it may split as it lands. Its state is only the lowest that stayed whole."]}, "run_times": ["a search for a fragment's layers with the learned potential PET-MAD (110 atoms): 4,876 s on 16 vCPUs (AMD EPYC).", "anneals by molecular dynamics, and relaxations with a learned potential, and not DFT (82 atoms): 76 s on one shared H100.", "relaxations with a learned potential, and not DFT, 2 runs (82 to 88 atoms): 1 to 2 s each on one shared H100.", "rev-vdW-DF2 relaxation of a slab in our DFT code, 11 runs (82 to 88 atoms): 141 to 717 s each on 16 vCPUs (AMD EPYC, Intel Xeon).", "rev-vdW-DF2 single point on a slab in our DFT code, with a search for lower electronic states, 7 runs (82 to 88 atoms): 44 to 831 s each on 16 vCPUs (AMD EPYC, Intel Xeon).", "a search for a fragment's poses with the learned potential PET-MAD (72 atoms): 1,555 s on 16 vCPUs (AMD EPYC).", "a search for a fragment's poses among spectators with the learned potential PET-MAD (88 atoms): 875 s on 16 vCPUs (AMD EPYC).", "a search for spectators' places around a held fragment with the learned potential PET-MAD (88 atoms): 199 s on 16 vCPUs (Intel Xeon).", "r²SCAN+rVV10 single point on a slab in our DFT code, with a search for lower electronic states, 4 runs (82 to 88 atoms): 192 to 1,977 s each on 16 vCPUs (AMD EPYC, Intel Xeon).", "optB88-vdW single point on a slab in our DFT code, with a search for lower electronic states, 4 runs (82 to 88 atoms): 61 to 1,117 s each on 16 vCPUs (AMD EPYC, Intel Xeon).", "RPBE single point on a slab in our DFT code, with a search for lower electronic states, 4 runs (82 to 88 atoms): 50 to 462 s each on 16 vCPUs (AMD EPYC).", "rev-vdW-DF2 force constants of an adsorbate by finite differences in our DFT code (88 atoms): 1,640 s on 16 vCPUs (Intel Xeon).", "rev-vdW-DF2 relaxation with a molecule's height held in our DFT code, with the learned potential PET-MAD choosing the steps (88 atoms): 321 s on 16 vCPUs (AMD EPYC)."]}